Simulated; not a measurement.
{"formula": "V6IrAs", "space_group": "Pm-3", "property": "electric field gradients and quadrupole couplings", "method": {"name": "r²SCAN", "program": "dft", "known_error": "In our tests on 74 crystals, 83 quadrupole couplings of various elements lay typically 10% from the measured ones, and within 25% four times in five, though small ones can be far off."}, "notes": ["The gradients are for atoms at rest. Vzz is the tensor's principal value of largest size. A coupling is the size of eQVzz/h, for the isotope's tabulated quadrupole moment Q (Stone, IAEA, INDC(NDS)-0833, 2021).", "Spin–orbit coupling is left out, which can move the gradients at and beside Ir. In our tests it moved some heavy elements' by next to nothing, and Bi's in Bi₂Se₃ by over half."], "structure": {"cell": {"a": 4.744}, "sites": [["V", "6f", 0.249, 0, 0.5], ["Ir", "1a", 0, 0, 0], ["As", "1b", 0.5, 0.5, 0.5]], "relaxed_in": "r²SCAN", "starting_structure": "a calculated one, made by putting other elements into a structure from the Materials Project or the Crystallography Open Database and relaxing it with the learned potential PET-OMat"}, "values": {"sites": {"V": {"Vzz_1e21_V_per_m2": 4.35, "asymmetry": 0.46, "Vzz_axis": "along ⟨100⟩", "isotope": "51V", "quadrupole_coupling_size_MHz": 5.47, "highest_NQR_line_MHz": 1.15}, "Ir": {"Vzz_1e21_V_per_m2": 0.0}, "As": {"Vzz_1e21_V_per_m2": 0.0}}}, "ground_state": {"method": "r²SCAN", "program": "dft", "energy_above_hull_meV_per_atom": 56, "magnetic_order": "none"}, "notes_on_the_results": {"notes": ["By Löwdin's projections, V's d orbitals hold 4.04 electrons, and dxy + dx²−y² − (dxz + dyz)/2 − dz² is +0.15, with z along the axis of Vzz. These counts move charge from anions to cations, so they compare only between sites with like neighbours, and to about 0.03 electron. A positive imbalance makes Vzz more positive, but uneven p orbitals, which aren't counted, often outweigh it."]}, "run_times": {"this_property": ["r²SCAN single point with electric field gradients (8 atoms, 3,456 k-points): 10 s on 16 vCPUs (AMD EPYC).", "r²SCAN single point with electric field gradients (8 atoms, 2,000 k-points): 15 s on 4 vCPUs (AMD EPYC).", "r²SCAN single point (8 atoms, 864 k-points): 13 s on 4 vCPUs (AMD EPYC).", "Together these used 4.5 vCPU-minutes."]}}